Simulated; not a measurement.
{"formula": "NaMn2Cl5", "space_group": "Cmcm", "property": "orbital make-up of the electronic states", "method": {"name": "r²SCAN+U+rVV10 (U = 1.7 eV on Mn), with Löwdin's projections of the states", "program": "our DFT code", "known_error": "In our tests on eleven compounds of Cr to Ni, VASP's U, which acts on other orbitals than our DFT code's, gave the d states 1 to 9 points more of the valence edge, in one made the lowest empty state another band's, and moved the d states' centre up by up to 0.4 eV and the anion's p down by up to 0.6 in the five where those were compared, while another choice of orbitals often changes a share by 10 to 60% of itself."}, "notes": ["Our DFT code projects the states on free atoms' orbitals, made orthogonal by Löwdin's method, and our own script averages over energy, so counts and shares are approximate.", "A shell's centre is the mean energy of the middle 80% of its filled states, over all its element's atoms, and its marks are the means around their 10% and 90% points. Its count includes its share of the bonds, so a formally empty shell has one too.", "Energies are from the valence-band top, and states are counted down to −12 eV, or −17 for Cl 3p. A shell may have gaps between its marks, so its centre is a mean and needn't be a level. Weight in a distant band can pull a mark far out, and the centre too.", "The U lowers the filled states of the shell that it acts on and raises the empty ones, so these figures depend on its size.", "The shares of the highest filled and the lowest empty state are means over any states that are degenerate with them. Those within 0.3 eV can differ, since a flatter band nearby can outweigh that state.", "The rest of the states lies in shells that aren't named, such as most elements' outer s, or in no orbital, as between the atoms. At the lowest empty state it is so large that the named shells are a poor description. Most metals' empty p shells aren't projected on, so their neighbours' counts and shares take in part of that weight.", "The remaining notes are on the crystal's structure and ground state.", "In our tests on five chlorides and bromides, the gap in r²SCAN with a U was up to 1.5 eV too narrow.", "r²SCAN+U+rVV10 can choose the wrong magnetic order, or give one to a crystal that really has none."], "structure": {"cell": {"a": 4.178, "b": 13.818, "c": 15.651}, "sites": [["Na", "4c", 0, 0.0723, 0.25], ["Mn", "8f", 0, 0.2152, 0.6033], ["Cl", "4c", 0, 0.7054, 0.25], ["Cl", "8f", 0, 0.0521, 0.6229], ["Cl", "8f", 0, 0.1966, 0.0706]], "relaxed_in": "r²SCAN+U+rVV10 (U = 1.7 eV on Mn)", "starting_structure": "a calculated one from the Alexandria database"}, "values": {"filled_shells": {"Mn 3d": {"electrons_per_atom": 5.2, "centre_eV": -2.46, "lower_mark_eV": -3.8, "upper_mark_eV": -0.4}, "Cl 3p": {"electrons_per_atom": 5.7, "centre_eV": -1.83, "lower_mark_eV": -3.8, "upper_mark_eV": -0.2}}, "shares_within_0.3_eV_of_the_valence_band_top_percent": {"Cl 3p": 79, "Mn 3d": 19, "the rest": 2}, "shares_within_0.3_eV_of_the_conduction_band_bottom_percent": {"Mn 3d": 82, "Cl 3p": 3, "the rest": 15}, "shares_of_the_highest_filled_state_percent": {"Cl 3p": 73, "Mn 3d": 25, "the rest": 2}, "shares_of_the_lowest_empty_state_percent": {"Mn 3d": 9, "Cl 3p": 4, "the rest": 87}}, "ground_state": {"method": "r²SCAN+U+rVV10", "program": "our DFT code", "energy_above_hull_meV_per_atom": 143, "magnetic_order": "antiferromagnetic"}, "run_times": {"this_property": ["Our DFT code, r²SCAN+U+rVV10 single point with density of states (32 atoms, 48 k-points, 224-point k-mesh for the density of states, spin-polarised): 3.1 min on 16 vCPUs (Intel Xeon)."]}}